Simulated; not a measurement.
{"formula": "ZrRuIn5", "space_group": "P4/mmm", "property": "relaxed structure and formation energy", "method": {"name": "r²SCAN", "program": "dft", "known_error": "On alloys and other crystals with few anions or none in our tests, it missed measured formation enthalpies by 0.05 eV per atom and volumes by 1.5% on average. Its competing phases and elements may have used any of our builds. Put on one zero, their energies agreed within 0.13 meV per atom in nine of ten, but about one magnetic run in fifty ended in another state."}, "notes": ["A learned potential took the relaxation's first steps, and DFT finished it. No distortion of lower symmetry was looked for, except any that an order of spins or orbitals brings, so the crystal may be unstable against one.", "The hull is built from a list of measured and predicted phases of these elements, in the same method. Most of those were relaxed by a learned potential and then loosely by DFT, which in a few left the potential's cell as it was.", "In our tests the cohesive energies of 22 transition metals missed by 0.4 eV per atom on average, and a compound carries its elements' errors in proportion.", "The states at the Fermi level are averaged over about 0.1 eV.", "A label such as In1 counts that element's sites, in the structure's order.", "The formation energy is relative to ω-Zr (lower in r²SCAN than its usual form), hcp Ru and tetragonal In.", "Our list of phases has no other structure of this formula, so none was compared."], "values": {"formation_energy_eV_per_atom": -0.263, "energy_above_hull_meV_per_atom": 48, "cohesive_energy_eV_per_atom": 3.69, "band_gap_eV": 0.0, "states_at_fermi_level_per_eV_per_atom": 0.39, "unenhanced_sommerfeld_coefficient_mJ_per_K2_per_mol_of_atoms": 0.91, "density_g_per_cm3": 8.41, "volume_Å3_per_atom": 21.63, "magnetic_order": "none", "dimensions_of_bonding": 3, "is_polar": false, "nearest_neighbours_Å": {"Ru–In": 2.71, "In–In": 2.99, "Zr–In": 3.15}, "neighbours": {"Zr": "12 In (8 at 3.15 and 4 at 3.20 Å) [cuboctahedron]", "Ru": "8 In at 2.71 Å [cube]", "In1": "8 In at 3.15 Å and 4 Zr at 3.20 Å [cuboctahedron]", "In2": "2 Ru at 2.71 Å (113° apart), 7 In (1 at 2.99, 2 at 3.15 and 4 at 3.20 Å) and 2 Zr at 3.15 Å"}, "shortest_distances_of_other_pairs_Å": {"Zr–Ru": 3.69}, "lowest_mixture_of_other_formulas": [{"formula": "RuIn3", "space_group": "P4_2/mnm", "share_of_atoms": 0.51, "formation_energy_eV_per_atom": -0.243, "structure_is_from": "the Materials Project"}, {"formula": "Zr2In5", "space_group": "P4/mbm", "share_of_atoms": 0.46, "formation_energy_eV_per_atom": -0.363, "structure_is_by_analogy": true}, {"formula": "Zr3Ru4In", "space_group": "R-3m", "share_of_atoms": 0.031, "formation_energy_eV_per_atom": -0.633, "structure_is_from": "Alexandria"}], "energy_above_that_mixture_meV_per_atom": 48}, "structure": {"cell": {"a": 4.532, "c": 7.373}, "sites": [["Zr", "1a", 0, 0, 0], ["Ru", "1b", 0, 0, 0.5], ["In", "1c", 0.5, 0.5, 0], ["In", "4i", 0, 0.5, 0.2973]], "relaxed_in": "r²SCAN", "before_relaxation": {"source": "a guess, made by putting other elements into a known structure and scaling its cell", "space_group": "P4/mmm", "cell": {"a": 4.532, "c": 7.419}, "sites": [["Zr", "1a", 0, 0, 0], ["Ru", "1b", 0, 0, 0.5], ["In", "1c", 0.5, 0.5, 0], ["In", "4i", 0, 0.5, 0.3074]]}}, "notes_on_the_results": {"notes": ["No lower state came from starting with parallel or opposed spins."]}, "run_times": {"relaxation_and_ground_state": ["The learned potential PET-MAD, first guess at the structure, which DFT may not use (7 atoms): 13 s on 4 vCPUs (AMD EPYC).", "r²SCAN single point, 10 runs: from 7 s (7 atoms, 216 k-points, light settings) to 30 s (14 atoms, 128 k-points, spin-polarised, light settings) on 4 vCPUs (AMD EPYC), summing to 2.7 min.", "r²SCAN relaxation (7 atoms, 256 k-points, 5 steps): 18 s on 4 vCPUs (AMD EPYC).", "r²SCAN single point with band energies (7 atoms, 294 k-points, bands at 157 k-points): 15 s on 4 vCPUs (AMD EPYC).", "Together these used 14 vCPU-minutes."]}}